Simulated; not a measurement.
{"formula": "Rh2InGe", "space_group": "Pmmn", "property": "Bader charges", "method": {"name": "r²SCAN, with Bader's analysis of the density", "program": "our DFT code", "known_error": "In our tests on over 100 crystals, our DFT code's and VASP's mean charges of an element differed by 0.01 e in the median, and by about 0.3 e at most, in perchlorates, where our DFT code's match a calculation with all the electrons."}, "notes": ["A Bader charge is not an oxidation state: in a salt it's usually smaller, and in an alloy it also counts how the atoms share the space.", "Our own script averages the atoms' charges, and gives any maximum of the density on a bond between two like atoms of a non-metal or metalloid to those atoms.", "Electrons between the atoms, as in an electride, count as an atom's unless the density has a maximum there."], "values": {"mean_charges_e": {"Rh": -0.56, "In": 0.63, "Ge": 0.49}, "mean_basin_volumes_Å3": {"Rh": 18.4, "In": 18.5, "Ge": 13.4}}, "structure": {"origin_choice": 2, "cell": {"a": 3.633, "b": 5.794, "c": 6.527}, "sites": [["Rh", "4e", 0.25, 0.5041, 0.1992], ["In", "2a", 0.25, 0.25, 0.5596], ["Ge", "2b", 0.25, 0.75, 0.89]], "relaxed_in": "r²SCAN", "starting_structure": "a calculated one from the Alexandria database"}, "ground_state": {"method": "r²SCAN", "program": "our DFT code", "energy_above_hull_meV_per_atom": 41, "magnetic_order": "none"}, "run_times": {"this_property": ["Our DFT code, r²SCAN single point with Bader charges (8 atoms, 660 k-points): 37 s on 4 vCPUs (AMD EPYC)."]}}